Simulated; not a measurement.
{"reaction": "SeMe(vinyl) → SeMe + vinyl", "what": "Loss of vinyl from methyl(vinyl)selenium as a radical, in the gas", "ligands": {"Me": "methyl", "vinyl": "vinyl"}, "about": "Each species is calculated as one uncharged molecule in vacuum, in its lowest form found, whatever its form in a real solid, liquid or vapour. Molecules are chosen to fill series, and some have never been made.", "series": ["Loss of vinyl from MMe(vinyl) as a radical, in the gas", "Loss of X from SeMeX as a radical, in the gas", "Loss of vinyl from Se(vinyl)Z as a radical, in the gas"], "method": {"program": "The DFT code, in Gaussian basis sets, with all electrons and scalar relativity (X2C).", "structures": "Shapes, conformers and spins were searched with the learned potential OrbMol-v2. The lowest few of each spin were then relaxed in PBE0-D3(BJ), which also gave the harmonic vibrations. That used x2c-TZVPPall on C and H, and the energies' basis on other atoms.", "energies": "Single points on those structures, each with a search for lower electronic states, in x2c-TZVPPall (quadruple zeta from K on) with added diffuse functions, and with no counterpoise correction. Open shells are unrestricted, and so is a singlet where that lowers it. Each species has the spin that is lowest in ωB97M-V, which is the main method. ωB97M(2) is a double hybrid.", "CCSD(T)": "On restricted Hartree–Fock orbitals, in x2c-TZVPPall, plus MP2's change on going to x2c-QZVPPall with added diffuse functions. Hf to Hg instead have cc-pwCVTZ-PP and cc-pwCVQZ-PP, with core potentials. The valence is correlated, with any shells just under it, and the rest is frozen. It isn't extrapolated to a complete basis.", "thermal_terms": "An ideal gas at 1 bar, of rigid rotors with PBE0-D3(BJ)'s unscaled harmonic vibrations. The entropy of modes under about 100 cm⁻¹ is damped by Grimme's formula. Only one conformer counts, so entropies and free energies of floppy molecules are rough. All the methods share these terms, and the spin–orbit shift.", "charges_and_bond_orders": "Intrinsic charges and spin populations come from the DFT code's own form of intrinsic atomic orbitals, and bond orders are Wiberg–Mayer indices in similar orbitals.", "spin_orbit_coupling": "Only degenerate radicals' first-order lowering is counted, from their PBE0 orbitals, or for a free atom from the DFT code's built-in PBE atom."}, "check_against_measurements": "This reaction counts as unchecked, as the check had too few cases like it. On 36 measured main-group bond enthalpies (nearly all to H, halogens or alkyls, and none of them to Ga or In), ωB97M-V is off by a mean of 10 kJ/mol (3.1%), and passes the marks that were set beforehand.", "check_of_the_search": "Of 139 random reactions that were searched again, with 2.5 times the effort and other random starts, 0 of 263 species and 2 of 32 saddles came out over 4 kJ/mol lower. The largest fall in a barrier was 41 kJ/mol (13%). The reaction enthalpies moved by a mean of 0.1 kJ/mol (0.04%). That leaves out 1 whose repeat hadn't ended.", "products_less_reactants": {"enthalpy_at_298_K_kJ_per_mol": {"ωB97M-V": 302.9, "PBE0-D3(BJ)": 306.1, "r²SCAN-D4": 293.8, "ωB97M(2)": 314.0, "CCSD(T)": 307.7}, "agreement": "The 5 values agree on its sign. They span 20 kJ/mol, or 7% of ωB97M-V's.", "its_parts_kJ_per_mol": {"ωB97M-V electronic energy": 330.2, "spin–orbit shift": -10.4, "PBE0-D3(BJ) zero-point energy": -21.3, "heating to 298 K": 4.4}, "PBE0-D3(BJ)_entropy_at_298_K_J_per_mol_K": 170, "ωB97M-V_Gibbs_energy_at_1_bar_kJ_per_mol": {"298 K": 252, "500 K": 218, "700 K": 184}, "D3(BJ)_dispersion's_part_of_PBE0's_value_kJ_per_mol": 9.0}, "the_broken_bond_in_PBE0-D3(BJ)": {"ligand": "vinyl", "distances_Å": {"Se–C": 1.881}, "bond_order": 1.08, "relaxed_force_constant_N_per_m": 300, "ligand's_intrinsic_charge_e": -0.17, "ligand's_Bader_charge_e": -0.2, "electronic_energy_to_part_the_unrelaxed_fragments_kJ_per_mol": 346, "their_relaxation_afterwards_kJ_per_mol": {"the rest": 0, "the ligand": -14}}, "ceilings_on_the_rate": {"method": "A rough ceiling, as no path was searched: the equilibrium constant, times the rate at which the two products would rejoin if every collision of hard spheres 5 Å across did so, and at most kT/h. A barrier to rejoining, a change of spin or the need to line up makes the real rate lower, perhaps by powers of ten. It's the forward rate alone, in the high-pressure limit, so a small molecule at a reactor's pressure can be far slower, and a surface far faster. The rates aren't checked against measurements, and an error of 10 kJ/mol changes one 8-fold at 300 °C. The methods share their entropies, whose error can be tenfold too, and isn't in the spread.", "200 °C": {"log10_of_the_rate_per_s": {"ωB97M-V": -14.6, "PBE0-D3(BJ)": -15.0, "r²SCAN-D4": -13.6, "ωB97M(2)": -15.9, "CCSD(T)": -15.2}, "spread_across_methods_in_powers_of_ten": 2.2, "in_ωB97M-V": {"set_by": "the products' parting", "ΔH_kJ_per_mol": 303, "log10_of_the_prefactor_of_exp(−ΔH/RT)_per_s": 18.8}}, "300 °C": {"log10_of_the_rate_per_s": {"ωB97M-V": -8.8, "PBE0-D3(BJ)": -9.1, "r²SCAN-D4": -8.0, "ωB97M(2)": -9.8, "CCSD(T)": -9.3}, "spread_across_methods_in_powers_of_ten": 1.8, "in_ωB97M-V": {"set_by": "the products' parting", "ΔH_kJ_per_mol": 302, "log10_of_the_prefactor_of_exp(−ΔH/RT)_per_s": 18.7}}, "400 °C": {"log10_of_the_rate_per_s": {"ωB97M-V": -4.8, "PBE0-D3(BJ)": -5.0, "r²SCAN-D4": -4.1, "ωB97M(2)": -5.6, "CCSD(T)": -5.1}, "spread_across_methods_in_powers_of_ten": 1.6, "in_ωB97M-V": {"set_by": "the products' parting", "ΔH_kJ_per_mol": 302, "log10_of_the_prefactor_of_exp(−ΔH/RT)_per_s": 18.6}}}, "species": [{"species": "SeMe(vinyl)", "name": "methyl(vinyl)selenium", "formula": "C3H6Se", "spin": "singlet", "starts_relaxed": {"by the learned potential": 32, "by DFT, until clearly higher": 2}, "in_PBE0-D3(BJ)": {"bonds_to_the_centre": [{"ligand": "Me", "count": 1, "distances_Å": {"Se–C": 1.933}, "bond_order": 1.02, "relaxed_force_constant_N_per_m": 270, "ligand's_intrinsic_charge_e": -0.06}, {"ligand": "vinyl", "count": 1, "distances_Å": {"Se–C": 1.881}, "bond_order": 1.08, "relaxed_force_constant_N_per_m": 300, "ligand's_intrinsic_charge_e": -0.17}], "angles_degrees": {"C–Se–C": [99]}, "centre's_charge_e": {"intrinsic": 0.23, "Bader": 0.28}, "dipole_moment_D": 1.03, "highest_filled_level_eV": -6.05, "orbital_gap_eV": 5.77, "zero_point_energy_kJ_per_mol": 209.9, "entropy_at_298_K_J_per_mol_K": 318, "strongest_harmonic_infrared_bands_[cm⁻¹,km/mol]": [[577, 19], [898, 34], [912, 19], [993, 15], [1656, 56]], "atoms_Å": "Se 0.000 0.000 0.000; C -1.351 1.379 0.101; H -0.902 2.323 0.403; H -2.134 1.086 0.799; H -1.768 1.473 -0.899; C 0.122 0.767 2.788; C 0.565 0.007 1.795; H -0.656 1.508 2.661; H 0.543 0.661 3.780; H 1.347 -0.727 1.960"}}, {"species": "SeMe", "name": "methylselenium", "formula": "CH3Se", "spin": "doublet", "⟨S²⟩_in_ωB97M-V": 0.753, "starts_relaxed": {"by the learned potential": 16, "by DFT, until clearly higher": 3}, "in_PBE0-D3(BJ)": {"bonds_to_the_centre": [{"ligand": "Me", "count": 1, "distances_Å": {"Se–C": 1.932}, "bond_order": 1.06, "relaxed_force_constant_N_per_m": 264, "ligand's_intrinsic_charge_e": -0.04}], "centre's_charge_e": {"intrinsic": 0.04, "Bader": 0.06}, "centre's_intrinsic_spin_population": 0.99, "dipole_moment_D": 1.49, "highest_filled_level_eV": -6.3, "orbital_gap_eV": 2.54, "zero_point_energy_kJ_per_mol": 92.3, "entropy_at_298_K_J_per_mol_K": 254, "strongest_harmonic_infrared_bands_[cm⁻¹,km/mol]": [[520, 29], [1366, 6], [1459, 12], [3056, 5], [3144, 7]], "atoms_Å": "Se 0.000 0.000 0.000; C -0.362 -0.458 -1.841; H -1.317 -0.046 -2.160; H 0.434 0.002 -2.432; H -0.327 -1.535 -1.984"}}, {"species": "vinyl", "name": "vinyl radical", "formula": "C2H3", "smiles": "[CH]=C", "spin": "doublet", "⟨S²⟩_in_ωB97M-V": 0.762}], "run_times": ["search over shapes, conformers and spins, with the learned potential OrbMol-v2, 3 runs (5 to 10 atoms): 14 to 49 s each on 4 vCPUs (AMD EPYC).", "PBE0-D3(BJ) relaxations and vibrations, in the DFT code, 3 runs (5 to 10 atoms): 19 to 83 s each on 4 vCPUs (AMD EPYC).", "single points in four functionals, with PBE0's charges and bond orders, in the DFT code, 3 runs (5 to 10 atoms): 16 to 97 s each on 4 vCPUs (AMD EPYC).", "CCSD(T) in a triple-zeta basis, and MP2 in a quadruple-zeta one, in the DFT code (10 atoms): 47 s on 8 vCPUs (AMD EPYC).", "CCSD(T) in a triple-zeta basis, and MP2 in a quadruple-zeta one, in the DFT code, 2 runs (5 atoms): 8 to 53 s each on 4 vCPUs (AMD EPYC).", "PBE0-D3(BJ) single points of the two unrelaxed fragments, in the DFT code (5 atoms): 7 s on 4 vCPUs (AMD EPYC)."]}